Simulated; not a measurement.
{"formula": "TiMo2AlC2", "space_group": "P6_3/mmc", "property": "phonon spectrum", "method": {"name": "harmonic phonons by finite displacements in r²SCAN", "program": "The DFT code for the forces and phonopy 4.13 for the interpolation, with our own scripts for the force constants and sums", "known_error": "In our tests on crystals that r²SCAN makes metals without moments, the entropy at 298 K was typically 2% from the measured one and at worst 13% too low (13 crystals), the highest optical frequency at Γ, without any longitudinal shift, typically 4% and at worst 14% (14), and the zone's boundary wasn't tested."}, "notes": ["The force constants are from frozen waves at 8 distinct wavevectors, on a superlattice that is at least 11 Å across.", "The electrons are smeared by 0.15 eV, which weakens any anomaly that comes from the Fermi surface.", "The sums over the modes are given whether or not the crystal survives to each temperature, and leave out anharmonicity, thermal expansion and the electrons' part.", "The k-points can move a metal's low modes far: in our tests a denser mesh raised one by half in one metal, and made a large imaginary one real in another.", "An instability that the Fermi surface causes between the calculated wavevectors could be missed, as could a weak one to a uniform strain.", "The Debye temperature is that of a Debye spectrum with the same mean frequency, and can lie far from the usual one, which rests on the sound waves.", "The dispersion's lines are in the reciprocal axes of the conventional cell, and run from Γ up to the wave that doubles the primitive cell. A point with * is interpolated, which is least sure for the lowest branches, and can make a real mode imaginary."], "values": {"has_imaginary_modes": false, "highest_frequency_cm-1": 725, "optical_frequencies_at_gamma_cm-1": [70, 70, 99, 99, 110, 126, 126, 162, 177, 177, 180, 180, 197, 197, 199, 199, 211, 307, 316, 351, 353, 580, 580, 581, 581, 588, 588, 590, 590, 668, 668, 723, 725], "frequencies_at_zone_boundary_cm-1": {"A": [43, 43, 43, 43, 67, 67, 116, 116, 116, 116, 179, 179, 179, 179, 192, 192, 198, 198, 198, 198, 311, 311, 352, 352, 580, 580, 580, 580, 589, 589, 589, 589, 668, 668, 724, 724], "M": [150, 153, 167, 170, 183, 186, 201, 202, 204, 205, 207, 208, 224, 233, 263, 275, 282, 282, 298, 304, 337, 338, 409, 409, 582, 582, 607, 608, 637, 639, 644, 646, 667, 667, 699, 700], "L": [152, 152, 169, 169, 184, 184, 202, 202, 205, 205, 208, 208, 228, 228, 269, 269, 282, 282, 302, 302, 338, 338, 409, 409, 582, 582, 607, 607, 638, 638, 645, 645, 667, 667, 699, 699]}, "dispersion_cm-1": {"(ζ, 0, 0)": {"ζ = 0": [0, 0, 0, 70, 70, 99, 99, 110, 126, 126, 162, 177, 177, 180, 180, 197, 197, 199, 199, 211, 307, 316, 351, 353, 580, 580, 581, 581, 588, 588, 590, 590, 668, 668, 723, 725], "ζ = 1/4": [126, 128, 139, 141, 144, 157, 171, 173, 180, 189, 190, 192, 198, 201, 242, 243, 249, 262, 292, 297, 316, 317, 342, 343, 578, 578, 599, 600, 627, 628, 635, 636, 661, 661, 700, 700], "ζ = 1/2": [150, 153, 167, 170, 183, 186, 201, 202, 204, 205, 207, 208, 224, 233, 263, 275, 282, 282, 298, 304, 337, 338, 409, 409, 582, 582, 607, 608, 637, 639, 644, 646, 667, 667, 699, 700]}, "(ζ, ζ, 0)": {"ζ = 0": [0, 0, 0, 70, 70, 99, 99, 110, 126, 126, 162, 177, 177, 180, 180, 197, 197, 199, 199, 211, 307, 316, 351, 353, 580, 580, 581, 581, 588, 588, 590, 590, 668, 668, 723, 725], "ζ = 1/3*": [161, 161, 188, 195, 203, 210, 225, 225, 231, 231, 245, 245, 259, 263, 269, 269, 273, 273, 325, 325, 362, 362, 363, 363, 623, 623, 635, 635, 637, 637, 664, 664, 666, 666, 667, 669], "ζ = 1/2": [150, 153, 167, 170, 183, 186, 201, 202, 204, 205, 207, 208, 224, 233, 263, 275, 282, 282, 298, 304, 337, 338, 409, 409, 582, 582, 607, 608, 637, 639, 644, 646, 667, 667, 699, 700]}, "(0, 0, ζ)": {"ζ = 0": [0, 0, 0, 70, 70, 99, 99, 110, 126, 126, 162, 177, 177, 180, 180, 197, 197, 199, 199, 211, 307, 316, 351, 353, 580, 580, 581, 581, 588, 588, 590, 590, 668, 668, 723, 725], "ζ = 1/4*": [22, 22, 34, 61, 61, 95, 105, 105, 123, 123, 174, 178, 178, 180, 180, 197, 197, 199, 199, 206, 308, 315, 352, 352, 580, 580, 581, 581, 588, 588, 590, 590, 668, 668, 723, 724], "ζ = 1/2": [43, 43, 43, 43, 67, 67, 116, 116, 116, 116, 179, 179, 179, 179, 192, 192, 198, 198, 198, 198, 311, 311, 352, 352, 580, 580, 580, 580, 589, 589, 589, 589, 668, 668, 724, 724]}}, "density_of_states": {"bin_width_cm-1": 40, "percent_of_modes": [0, 1, 2, 7, 16, 15, 8, 8, 7, 3, 1, 0, 0, 0, 5, 13, 11, 5, 0]}, "mean_frequency_cm-1": 368, "mean_frequency_by_element_cm-1": {"Ti": 305, "Mo": 201, "Al": 255, "C": 622}, "debye_temperature_of_the_mean_frequency_K": 706, "widest_gap_cm-1": 169, "branch_groups": [{"branches": 24, "range_cm-1": [0, 409], "kinetic_energy_percent": {"Mo": 49, "Al": 25, "Ti": 24}}, {"branches": 12, "range_cm-1": [578, 725], "kinetic_energy_percent": {"C": 96}}], "zero_point_energy_meV_per_atom": 68.4, "vibrational_free_energy_meV_per_atom": {"50 K": 68, "100 K": 67, "200 K": 60, "298 K": 44, "600 K": -37, "1000 K": -201}, "vibrational_entropy_J_per_K_mol_atoms": {"50 K": 0.5, "100 K": 3.6, "200 K": 11.4, "298 K": 18.1, "600 K": 33.0, "1000 K": 45.1}, "isochoric_heat_capacity_J_per_K_mol_atoms": {"50 K": 1.8, "100 K": 7.5, "200 K": 14.9, "298 K": 18.9, "600 K": 23.0, "1000 K": 24.2}, "isochoric_specific_heat_at_298_K_J_per_g_K": 0.389, "mean_on_site_force_constant_N_per_m": {"Ti": 285, "Mo": 262, "Al": 111, "C": 280}, "rms_displacement_along_one_axis_at_298_K_Å": {"Ti": 0.051, "Mo": 0.052, "Al": 0.077, "C": 0.058}, "rms_displacement_along_one_axis_at_0_K_Å": {"Ti": 0.036, "Mo": 0.031, "Al": 0.052, "C": 0.049}, "rms_displacement_by_axis_at_298_K_Å": {"Ti": {"c": 0.057, "perpendicular to c": 0.049}, "Mo": {"c": 0.05, "perpendicular to c": 0.053}, "Al": {"c": 0.06, "perpendicular to c": 0.085}, "C": {"c": 0.06, "perpendicular to c": 0.057}}}, "measured": ["Measured: highest zone-centre phonon 704.2 cm⁻¹ (powder, Raman)."], "structure": {"cell": {"a": 2.988, "c": 18.74}, "sites": [["Ti", "2a", 0, 0, 0], ["Mo", "4f", "1/3", "2/3", 0.1336], ["Al", "2b", 0, 0, 0.25], ["C", "4f", "1/3", "2/3", 0.5684]], "relaxed_in": "r²SCAN", "starting_structure": "a calculated one from the Open Quantum Materials Database"}, "ground_state": {"method": "r²SCAN", "program": "dft", "energy_above_hull_meV_per_atom": 5, "magnetic_order": "none"}, "notes_on_the_results": {"notes": ["The zone's boundary is listed only where a wave doubles the cell. The softest mode there has 68% of its kinetic energy on Mo and 17% on Ti, and moves the atoms mostly perpendicular to c."]}, "run_times": {"this_property": ["r²SCAN single point, 48 runs: from 13 s (12 atoms, 1,600 k-points) to 5.9 min (48 atoms, 400 k-points) on 16 vCPUs (AMD EPYC), summing to 2.8 h.", "phonopy, phonon spectrum and thermal properties from given force constants (12 atoms): 2 s on 4 vCPUs (AMD EPYC).", "phonopy, phonon density of states from given force constants (12 atoms): 2 s on 4 vCPUs (AMD EPYC).", "phonopy, phonon dispersion from given force constants (12 atoms): 2 s on 4 vCPUs (AMD EPYC).", "Together these used 44 vCPU-hours."]}}